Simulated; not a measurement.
{"formula": "NaPbMnO4", "space_group": "Imma", "property": "refractive index and optical absorption", "method": {"name": "r²SCAN+U by independent particles, moved to HSE06's gap, without excitons, local fields, phonons or spin–orbit coupling", "program": "dft", "known_error": "We have no test on magnets, and in our tests on 54 other crystals with direct gaps over 1.2 eV, it missed the refractive index measured below the gap by 3% on average."}, "notes": ["The onsets share the error of HSE06's gap. In our tests on 44 magnetic insulators of 3d metals, HSE06 missed the measured gap, mostly an edge of absorption, by 0.7 eV on average, and was usually too wide.", "The remaining notes are on the crystal's structure and ground state.", "In our tests on oxides, the gap in r²SCAN with a U missed measured ones by 0.5 eV on average, and was about as often too wide as too narrow.", "r²SCAN+U can choose the wrong magnetic order, or give one to a crystal that really has none."], "caution": "Some of these results are doubtful; see the notes after them.", "structure": {"cell": {"a": 5.936, "b": 6.528, "c": 9.7}, "sites": [["Na", "4e", 0, 0.25, 0.6493], ["Pb", "4a", 0, 0, 0], ["Mn", "4c", 0.25, 0.25, 0.25], ["O", "8h", 0, 0.0533, 0.2325], ["O", "8i", 0.2366, 0.25, 0.0099]], "relaxed_in": "r²SCAN+U (U = 1.7 eV on Mn)", "starting_structure": "a calculated one from the Alexandria database"}, "values": {"refractive_index_at_long_wavelengths": 2.08, "electronic_permittivity": 4.33, "refractive_index_at_589_nm": 2.19, "refractive_index_at_589_nm_by_polarisation": {"along a": 2.28, "along b": 2.22, "along c": 2.06}, "birefringence_at_long_wavelengths": 0.205, "birefringence_at_589_nm": 0.22, "abbe_number": null, "onset_of_direct_absorption_at_1_per_μm_eV": 2.75, "onset_above_band_gap_eV": 0.91, "onset_of_direct_absorption_at_10_per_μm_eV": 3.85, "direct_absorption_at_589_nm_per_μm": 0.09, "efficiency_of_an_ideal_solar_cell_0.5_μm_thick_by_direct_absorption_percent": 7.3}, "ground_state": {"method": "r²SCAN+U", "program": "dft", "energy_above_hull_meV_per_atom": 102, "magnetic_order": "antiferromagnetic"}, "notes_on_the_results": {"notes": ["Every transition is moved up by 1.02 eV, which makes the least direct gap 1.97 eV, as in HSE06. The band gap in HSE06 is 1.83 eV, and without phonons nothing is absorbed between the two.", "The transition across r²SCAN+U's least direct gap, at Γ, is forbidden or nearly so: its Kane energy 2|p|²/m is under 0.01 eV. The first transition at that point whose mean Kane energy is 1 eV or more lies 1.37 eV higher.", "Direct absorption that is under 1 per μm, but can still matter in a thick piece, begins at the least direct gap of 1.97 eV.", "Some polarisation reaches 1 per μm at 2.72 eV, and at 2.85 eV all of them do, a spread of 0.13 eV. By axis, it is first reached at 2.80 eV along a, 2.85 eV along b and 2.72 eV along c.", "Up to 9 eV, the mean ε₂, smoothed by 0.1 eV, has peaks of 4.8 at 4.5 eV and 4.6 at 7.4 eV.", "Light of 589 nm lies above the direct gap, so the index there is the real part of a complex one, which we haven't tested and which can change fast with the wavelength. The mean index rises by 0.1051 from 656 to 486 nm, for an Abbe number of 11.4, which doesn't count, since the crystal absorbs at or near those wavelengths.", "Sunlight (AM1.5G) offers 18.7 mA/cm² above the band gap of 1.83 eV, of which a film 500 nm thick on a mirror, with no reflection at its front, absorbs 5.3 by direct transitions. With only the radiative loss of a perfect absorber with that gap, a film's efficiency would be 7.3%. That is as uncertain as the absorption near the edge.", "The shift exceeds the gap that it corrects, so the strength of the absorption near the edge is uncertain. Where that absorption is strong, the index is uncertain too, even at long wavelengths. In a magnet one shift for all transitions is crude, and those within an ion's own shell, which colour many such crystals, are missing. If p, d or f levels of Pb form a band edge, spin–orbit coupling mixes them, which can brighten a weak or forbidden transition, though not one that parity forbids, and can shrink the spread between polarisations."]}, "run_times": {"this_property": ["HSE06 single point with band energies (14 atoms, 48 k-points, bands at 2 k-points, spin-polarised): 60 s on 16 vCPUs (Intel Xeon).", "r²SCAN+U single point with independent-particle optics (14 atoms, 240 k-points, 120-point k-mesh for the optics, 114 bands, k·p interpolation between the k-points, spin-polarised): 1.9 min on 16 vCPUs (Intel Xeon).", "r²SCAN+U single point with independent-particle optics (14 atoms, 240 k-points, 1 k-point for the optics, 29 empty bands, spin-polarised): 19 s on 16 vCPUs (AMD EPYC).", "Together these used 51 vCPU-minutes."]}}